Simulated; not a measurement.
{"material": "amorphous SiO₂/largely crystalline HfO₂ with an oxide layer of 50% Ge and 50% Lu", "family": "dipole layers between amorphous silica and largely crystalline hafnia", "design": {"dopant": "Ge", "codopant": "Lu", "share": 50}, "added_cations_1e14_per_cm2": {"Ge": 3.63, "Lu": 3.63}, "method": "Learned potentials made this structure. NEP89 quenched the two films, and PET-MAD relaxed them, and then, with every mass set to 25 u, melted the middle of the stack at 5000 K, held it at 3200 K for 4.5 ps, cooled it to 1400 K in 9 ps and then to 100 K, and relaxed it. r²SCAN at 500 eV (PAW, Γ point, dipole correction) then relaxed it for up to 12 steps, towards 0.12 eV/Å. Atoms tagged 0 stayed where the potentials put them, and those tagged 2 moved as one body. The undoped stacks' and crystalline oxides' values were calculated beforehand in the DFT code, with the same PAW files. A threshold shift is the vacuum step of a blank, which is the same stack with a layer of HfO₂, less this stack's.", "check_against_measurements": "This method missed its check: for six elements, differences between mean shifts were 0.32 V off, where 0.25 was allowed and predicting no change gives 0.44. That supports a large change's direction, and not its size. The other quantities are unchecked. No measured shift was compared for Ge. No measured shift was compared for Lu.", "limits": "There is no silicon channel, gate metal or fixed charge, and the layer was put at the interface by hand. The potentials have no explicit long-range electrostatics. PET-MAD's energies favour large dipoles more than r²SCAN's do, so it probably exaggerates differences between layers. The slab's free faces can set its gap. The melt's height is fixed by an assumed volume for each oxide, which the added thickness mostly repeats.", "note": "This is one small glass. Its step scatters from glass to glass by 0.6 to 1.2 V, depending on the layer, so only the mean of many is a prediction. A state's shares are as the DFT code divides it among the atoms, and another division would give other shares.", "zero_of_the_shifts": "The blank only adds HfO₂ to HfO₂, which should shift nothing, yet its vacuum step lies 0.26 ± 0.05 V from that of the stack with no layer, for an unknown cause. So the zero of these shifts is unsure by about that much, and those from the blank were mostly more negative than the measured ones. This layer's mean shift is negative from the blank and positive from the stack with no layer, so the calculation doesn't show which way it moves a threshold.", "threshold_shift_of_all_cells_V": {"mean": -0.124, "standard_error": 0.075, "cells": 124, "mean_from_the_stack_with_no_layer": 0.142}, "r2SCAN": {"vacuum_step_hafnia_less_silica_eV": -0.186, "slab_gap_eV": 3.808, "highest_filled_state_shares": {"O": 0.95, "Si": 0.0, "Hf": 0.05, "Ge": 0.0, "Lu": 0.0}, "lowest_empty_state_shares": {"O": 0.63, "Si": 0.05, "Hf": 0.06, "Ge": 0.21, "Lu": 0.05}, "threshold_shift_V": -0.868, "largest_force_left_eV_per_angstrom": 0.063, "dopants": {"Ge": {"effective_coordination_number": 3.95, "oxygen_bond_angstrom": 1.749, "share_of_its_oxygens_on_Si": 0.29, "share_of_its_oxygens_on_Hf": 0.5}, "Lu": {"effective_coordination_number": 5.38, "oxygen_bond_angstrom": 2.214, "share_of_its_oxygens_on_Si": 0.17, "share_of_its_oxygens_on_Hf": 0.72}}, "Si_O_Si_bridges": 44, "oxygens_on_one_Si": 8, "O_O_bonds": 0}, "structure_from_the_learned_potentials": {"cell_angstrom": [10.5, 10.5, 29.0], "elements": "O Si O O O Si Si Si Si O O Si O O Si O O Si O O O Si O O O O O Si Si Si O O O O O Si O Si O Si O O O Si Si O O O Si Si O O Si O Si O O O O O O Si O O Si O O O O O O Si Hf O O Hf O Hf O Hf O O Hf O Hf O O O O O Hf Hf Hf O O Hf O O O Hf O Hf O Hf O O O O Hf Hf Hf Hf O Hf O O O Hf O O O O O Hf O Hf O O O O Hf O O O O Hf O O O O O Hf O O Ge Lu Ge O Lu O O O Ge O O O O O Lu O O O Lu O Ge O", "tags": "0001011010000111101011011110001101000101110000011001111010000110010101112222112111222211111122212211222211112211122221122121221111122111212222111111111111111111111111", "positions_angstrom": [[9.705, 2.914, 5.4], [5.353, 4.503, 6.81], [2.316, 9.972, 5.924], [6.219, 3.514, 10.646], [0.91, 6.389, 7.74], [8.773, 6.048, 12.297], [5.479, 8.814, 11.119], [0.956, 6.766, 6.141], [2.784, 7.411, 11.404], [6.154, 0.969, 8.006], [7.594, 1.298, 5.838], [10.492, 2.656, 8.55], [0.578, 3.699, 7.454], [6.907, 8.475, 10.407], [4.869, 2.713, 11.037], [1.765, 7.371, 10.13], [2.09, 10.301, 10.478], [9.18, 1.547, 6.176], [5.129, 10.125, 10.261], [6.654, 5.392, 6.431], [6.49, 8.623, 15.04], [2.088, 10.158, 12.094], [1.204, 1.643, 8.928], [0.584, 10.388, 12.687], [7.343, 6.158, 13.076], [5.315, 1.953, 12.392], [9.564, 1.908, 12.029], [7.882, 5.614, 7.436], [3.874, 9.891, 6.461], [2.011, 6.292, 8.926], [9.878, 6.692, 13.321], [6.354, 6.098, 10.106], [5.508, 2.968, 6.293], [2.539, 5.945, 12.111], [10.183, 0.298, 5.826], [0.75, 9.684, 6.39], [4.953, 0.424, 5.758], [7.56, 7.144, 9.784], [9.308, 1.839, 7.775], [2.343, 4.543, 11.268], [10.032, 0.006, 10.242], [3.681, 3.704, 11.477], [0.666, 5.363, 5.318], [6.073, 1.426, 6.44], [3.725, 6.947, 6.623], [9.153, 5.271, 6.592], [5.13, 4.514, 8.431], [2.127, 4.865, 9.682], [10.046, 3.346, 11.479], [10.303, 4.247, 6.133], [4.221, 5.457, 6.166], [9.928, 3.362, 9.87], [0.916, 0.101, 9.368], [8.693, 9.831, 12.556], [6.322, 4.619, 9.507], [3.804, 10.355, 8.025], [1.1, 3.701, 11.849], [2.442, 7.147, 5.687], [4.506, 8.368, 6.386], [0.769, 9.697, 8.023], [0.193, 8.203, 5.924], [5.216, 9.243, 14.325], [5.43, 9.14, 12.698], [7.91, 7.113, 8.087], [4.909, 0.551, 8.975], [2.341, 8.588, 12.424], [7.689, 4.542, 8.658], [4.38, 1.9, 9.732], [3.37, 6.848, 8.219], [4.302, 7.686, 10.933], [8.786, 6.744, 10.803], [9.684, 0.304, 11.815], [1.007, 6.571, 23.244], [0.998, 2.569, 21.676], [1.007, 5.094, 21.86], [4.505, 1.317, 23.256], [9.771, 8.875, 20.031], [4.8, 2.399, 19.625], [2.756, 5.42, 23.676], [1.105, 2.392, 19.573], [0.863, 9.385, 17.745], [9.159, 9.26, 15.735], [6.254, 3.98, 22.15], [6.257, 0.169, 23.682], [1.003, 1.314, 23.256], [8.003, 10.348, 21.862], [6.16, 8.95, 20.096], [2.735, 8.801, 20.044], [2.729, 1.102, 19.331], [0.384, 3.507, 14.687], [7.649, 8.101, 16.519], [6.264, 5.418, 18.295], [8.005, 6.57, 23.247], [4.501, 7.818, 21.668], [1.005, 10.349, 21.854], [9.505, 5.409, 18.465], [2.754, 2.611, 23.63], [8.0, 2.57, 21.67], [2.786, 3.738, 19.965], [9.598, 0.025, 17.396], [6.257, 7.86, 23.624], [8.004, 1.319, 23.254], [4.506, 10.345, 21.867], [2.755, 3.979, 22.154], [6.046, 3.95, 19.836], [7.935, 4.026, 17.948], [2.488, 4.847, 15.834], [9.991, 5.049, 16.56], [6.254, 9.232, 22.152], [9.754, 9.235, 22.14], [1.559, 2.45, 15.842], [1.018, 8.071, 19.315], [8.26, 1.61, 17.381], [4.505, 6.565, 23.251], [2.748, 7.863, 23.621], [9.747, 2.615, 23.632], [8.001, 7.82, 21.661], [2.419, 8.736, 16.336], [7.21, 6.078, 16.068], [9.756, 5.425, 23.674], [4.504, 5.094, 21.861], [10.426, 1.353, 16.045], [9.755, 7.866, 23.611], [4.511, 8.096, 19.296], [4.501, 2.566, 21.671], [2.753, 9.231, 22.146], [7.911, 9.534, 17.992], [9.832, 3.743, 19.881], [4.499, 6.094, 19.208], [4.095, 9.509, 17.765], [7.933, 8.109, 19.514], [9.756, 0.171, 23.672], [6.255, 5.419, 23.675], [0.848, 6.055, 19.11], [7.45, 3.68, 14.663], [8.128, 2.355, 19.241], [2.75, 0.168, 23.675], [7.81, 6.068, 19.506], [8.004, 5.098, 21.859], [1.007, 7.82, 21.658], [6.252, 2.611, 23.625], [9.753, 3.982, 22.155], [6.438, 1.377, 19.681], [9.99, 1.203, 19.19], [4.328, 1.467, 13.718], [8.944, 3.149, 15.993], [3.468, 0.63, 17.76], [9.173, 7.329, 17.879], [10.026, 8.787, 13.922], [4.79, 4.578, 17.052], [2.958, 0.712, 12.921], [9.116, 4.482, 12.107], [6.838, 5.276, 14.529], [5.193, 0.363, 14.69], [2.482, 0.516, 16.287], [1.445, 3.158, 17.701], [4.484, 2.022, 17.663], [5.068, 5.203, 14.267], [0.648, 5.652, 14.927], [3.844, 8.632, 14.914], [2.643, 7.351, 17.757], [1.104, 7.814, 15.168], [2.728, 5.187, 18.26], [3.602, 2.745, 14.763], [4.134, 4.38, 15.455], [6.263, 7.496, 18.016]]}, "structure_after_r2SCAN": {"cell_angstrom": [10.5, 10.5, 29.0], "elements": "O Si O O O Si Si Si Si O O Si O O Si O O Si O O O Si O O O O O Si Si Si O O O O O Si O Si O Si O O O Si Si O O O Si Si O O Si O Si O O O O O O Si O O Si O O O O O O Si Hf O O Hf O Hf O Hf O O Hf O Hf O O O O O Hf Hf Hf O O Hf O O O Hf O Hf O Hf O O O O Hf Hf Hf Hf O Hf O O O Hf O O O O O Hf O Hf O O O O Hf O O O O Hf O O O O O Hf O O Ge Lu Ge O Lu O O O Ge O O O O O Lu O O O Lu O Ge O", "tags": "0001011010000111101011011110001101000101110000011001111010000110010101112222112111222211111122212211222211112211122221122121221111122111212222111111111111111111111111", "positions_angstrom": [[9.705, 2.914, 5.4], [5.353, 4.503, 6.81], [2.316, 9.972, 5.924], [6.242, 3.51, 10.635], [0.91, 6.389, 7.74], [8.854, 6.043, 12.209], [5.493, 8.78, 11.049], [0.956, 6.766, 6.141], [2.768, 7.377, 11.405], [6.154, 0.969, 8.006], [7.594, 1.298, 5.838], [10.492, 2.656, 8.55], [0.578, 3.699, 7.454], [6.909, 8.478, 10.311], [4.913, 2.687, 11.036], [1.746, 7.348, 10.132], [2.148, 10.268, 10.413], [9.18, 1.547, 6.176], [5.115, 10.103, 10.231], [6.654, 5.392, 6.431], [6.677, 8.44, 14.848], [2.152, 10.147, 12.026], [1.204, 1.643, 8.928], [0.687, 10.507, 12.629], [7.45, 6.148, 13.008], [5.428, 1.873, 12.326], [9.535, 1.891, 11.993], [7.882, 5.614, 7.436], [3.874, 9.891, 6.461], [2.011, 6.292, 8.926], [10.027, 6.65, 13.152], [6.366, 6.097, 10.107], [5.508, 2.968, 6.293], [2.541, 5.898, 12.096], [10.183, 0.298, 5.826], [0.75, 9.684, 6.39], [4.953, 0.424, 5.758], [7.574, 7.137, 9.754], [9.308, 1.839, 7.775], [2.382, 4.496, 11.235], [10.07, 0.003, 10.225], [3.72, 3.668, 11.488], [0.666, 5.363, 5.318], [6.073, 1.426, 6.44], [3.725, 6.947, 6.623], [9.153, 5.271, 6.592], [5.13, 4.514, 8.431], [2.176, 4.856, 9.657], [10.064, 3.311, 11.453], [10.303, 4.247, 6.133], [4.221, 5.457, 6.166], [9.917, 3.367, 9.847], [0.941, 0.098, 9.357], [8.828, 9.738, 12.517], [6.324, 4.62, 9.507], [3.804, 10.355, 8.025], [1.134, 3.637, 11.771], [2.442, 7.147, 5.687], [4.506, 8.368, 6.386], [0.769, 9.697, 8.023], [0.193, 8.203, 5.924], [5.392, 9.103, 14.224], [5.555, 9.12, 12.6], [7.91, 7.113, 8.087], [4.909, 0.551, 8.975], [2.257, 8.558, 12.393], [7.689, 4.542, 8.658], [4.391, 1.898, 9.726], [3.37, 6.848, 8.219], [4.278, 7.677, 10.925], [8.826, 6.741, 10.723], [9.734, 0.294, 11.8], [1.236, 6.398, 22.969], [1.228, 2.396, 21.401], [1.236, 4.922, 21.586], [4.734, 1.144, 22.982], [9.988, 8.713, 19.748], [5.011, 2.244, 19.35], [2.985, 5.248, 23.402], [1.306, 2.215, 19.316], [1.082, 9.218, 17.523], [9.357, 9.09, 15.553], [6.483, 3.808, 21.875], [6.486, -0.004, 23.408], [1.232, 1.141, 22.981], [8.232, 10.175, 21.587], [6.382, 8.785, 19.838], [2.961, 8.656, 19.787], [2.914, 0.937, 19.024], [0.566, 3.311, 14.474], [7.853, 7.93, 16.316], [6.471, 5.258, 18.025], [8.234, 6.397, 22.972], [4.73, 7.645, 21.394], [1.234, 10.176, 21.58], [9.708, 5.228, 18.194], [2.982, 2.438, 23.356], [8.229, 2.398, 21.396], [3.006, 3.56, 19.692], [9.78, -0.158, 17.235], [6.486, 7.687, 23.349], [8.233, 1.146, 22.98], [4.735, 10.172, 21.593], [2.984, 3.806, 21.88], [6.315, 3.752, 19.559], [8.144, 3.844, 17.672], [2.668, 4.79, 15.623], [10.118, 4.897, 16.267], [6.484, 9.059, 21.877], [9.983, 9.062, 21.866], [1.703, 2.219, 15.624], [1.248, 7.891, 19.09], [8.448, 1.42, 17.18], [4.734, 6.392, 22.977], [2.978, 7.69, 23.347], [9.976, 2.442, 23.358], [8.23, 7.647, 21.387], [2.601, 8.55, 16.162], [7.297, 5.888, 15.917], [9.985, 5.253, 23.4], [4.733, 4.921, 21.586], [10.597, 1.124, 15.826], [9.984, 7.693, 23.337], [4.736, 7.912, 19.065], [4.73, 2.394, 21.396], [2.982, 9.058, 21.872], [8.09, 9.356, 17.766], [10.041, 3.583, 19.617], [4.718, 5.911, 18.955], [4.324, 9.324, 17.518], [8.142, 7.922, 19.276], [9.985, -0.002, 23.397], [6.484, 5.246, 23.4], [1.036, 5.884, 18.846], [7.628, 3.54, 14.43], [8.299, 2.214, 19.024], [2.979, -0.004, 23.4], [8.026, 5.88, 19.238], [8.233, 4.925, 21.584], [1.236, 7.647, 21.383], [6.481, 2.439, 23.351], [9.982, 3.81, 21.881], [6.628, 1.2, 19.437], [10.185, 1.037, 18.982], [4.508, 1.301, 13.663], [9.102, 2.951, 15.77], [3.702, 0.442, 17.489], [9.361, 7.145, 17.618], [10.293, 8.7, 13.785], [4.953, 4.367, 16.853], [3.129, 0.588, 12.849], [9.158, 4.471, 12.045], [6.97, 5.118, 14.365], [5.388, 0.215, 14.635], [2.691, 0.318, 16.025], [1.605, 3.008, 17.439], [4.739, 1.809, 17.384], [5.218, 5.008, 14.052], [0.823, 5.478, 14.679], [4.02, 8.451, 14.726], [2.857, 7.186, 17.575], [1.295, 7.624, 14.999], [2.927, 5.023, 18.023], [3.745, 2.588, 14.636], [4.277, 4.227, 15.264], [6.472, 7.335, 17.802]]}, "run_times": ["melt and quench of 2 cells with the learned potential PET-MAD, 64 runs (166 atoms): 2,081 to 5,269 s each on 4 vCPUs (AMD EPYC, Intel Xeon).", "r²SCAN relaxation, 128 runs (166 atoms): 111 to 739 s each on 16 vCPUs (AMD EPYC, Intel Xeon).", "HSE06 single point, 4 runs (166 atoms): 415 to 2,049 s each on 16 vCPUs (AMD EPYC, Intel Xeon)."]}